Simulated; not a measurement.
{"formula": "K3(SeO4)F", "space_group": "I4/mcm", "property": "point defect", "of": {"defect": "interstitial O"}, "method": {"name": "DD-RSH-CAM supercell at one k-point, with the atoms held where r²SCAN left them after a search in PBEsol, and corrected for its size", "program": "VASP 6.6.1, with our DFT code for the band gap and the permittivities, and pydefect 0.10.1 for the correction"}, "notes": ["Charges from +2 to −2 were calculated, in a supercell of 72 atoms whose images lie 10.3 Å apart. There, at one mean-value k-point, away from Γ, VASP relaxed 23 defect structures with PBEsol, and then, with r²SCAN, the best at each charge that the defect held. A relaxation stops, often at its first step in the second functional, once it is predicted to gain under 4 meV more in the first or 8 meV in the second, and that gain is counted. One that runs out of steps may have up to 50 meV left. The size correction (after Kumagai and Oba) uses a static permittivity of 6.5 to 8.8 by axis.", "Each charge's spin was chosen at a k-point that splits degenerate levels, and in PBEsol unless another came close there, so a higher one may be the true one. Only its likeliest places were calculated, so a lower one may have been missed. Only the nearest neighbours are listed, so longer bonds may be left out.", "The remaining notes are on the crystal's structure and ground state.", "The gap in r²SCAN is typically 20 to 30% too narrow, by our tests."], "caution": "Some of these results are doubtful; see the notes after them.", "values": {"host_band_gap_eV": 9.6, "stable_charges": [2, 1, 0, -1, -2], "transition_levels": [{"charges": "+2/+1", "above_valence_band_eV": 1.21, "below_conduction_band_eV": 8.39}, {"charges": "+1/0", "above_valence_band_eV": 3.54, "below_conduction_band_eV": 6.05}, {"charges": "0/-1", "above_valence_band_eV": 6.32, "below_conduction_band_eV": 3.28}, {"charges": "-1/-2", "above_valence_band_eV": 7.23, "below_conduction_band_eV": 2.37}]}, "structure": {"cell": {"a": 7.282, "c": 11.429}, "sites": [["K", "4a", 0, 0, 0.25], ["K", "8h", 0.1875, 0.6875, 0], ["Se", "4b", 0, 0.5, 0.25], ["O", "16l", 0.1286, 0.6286, 0.3356], ["F", "4c", 0, 0, 0]], "relaxed_in": "r²SCAN", "starting_structure": "a calculated one from the Materials Project"}, "ground_state": {"method": "r²SCAN", "program": "our DFT code", "energy_above_hull_meV_per_atom": 0, "magnetic_order": "none"}, "notes_on_the_results": {"notes": ["VASP then ran DD-RSH-CAM on five of the defect's structures and on the perfect cell, with the atoms held. Those are the states that were stable in r²SCAN or might become so, and the hybrid hasn't tested any other charge. The valence-band top is the perfect cell's highest level, moved by r²SCAN's step from its k-point to the true top, and the gap of 9.6 eV is DD-RSH-CAM's by our DFT code. DD-RSH-CAM's share of exact exchange falls from 100% at short range to 43% at long range, which is the inverse of the crystal's electronic permittivity, and is half way between at 0.3 Å.", "As the Fermi level rises through the gap, the defect's charge goes from +2 to +1, then 0, then −1, then −2. (+2/+1) lies 1.21 eV above the valence-band top and 8.39 eV below the conduction-band bottom. (+1/0) lies 3.54 eV above the valence-band top and 6.05 eV below the conduction-band bottom. (0/−1) lies 6.32 eV above the valence-band top and 3.28 eV below the conduction-band bottom. (−1/−2) lies 7.23 eV above the valence-band top and 2.37 eV below the conduction-band bottom.", "Counting from the valence-band top, the study from r²SCAN's energies, in HSE06's gap of 6.2 eV, has (+1/0) at 1.60 eV; (0/−1) at 3.75 eV; (−1/−2) at 5.04 eV. That puts (+1/0) 4.62 eV, (0/−1) 2.46 eV and (−1/−2) 1.18 eV below HSE06's conduction-band bottom.", "At a charge of −2, it has 1 Se at 1.74 Å and 2 K at 2.37 to 2.57 Å, and one O atom has moved 0.8 Å away from it. At a charge of −1, with one unpaired electron and 92% of the atoms' spin on two O, it has 1 Se at 1.77 Å, 1 O at 2.13 Å and 2 K at 2.53 to 2.57 Å, and one O atom has moved 1.0 Å away from it. At a charge of 0, it has 1 O at 1.47 Å. At a charge of +1, with one unpaired electron and 72% of the atoms' spin on one O, it has 1 O at 1.32 Å. At a charge of +2, it has 1 O at 1.33 Å.", "At a charge of +2, DD-RSH-CAM leaves a force of 2.9 eV/Å, net of any in the perfect cell, on an atom, so that state might gain up to some tenths of an eV by relaxing.", "In the study in r²SCAN, the last hole at a charge of +2 is bound hardly more deeply, if at all, than one that traps itself in the perfect crystal, which gains 1.02 eV with its self-interaction avoided. So it may belong or pass to the host, and that charge may not be stable. In the study in r²SCAN, the last electron at a charge of −2 is bound hardly more deeply, if at all, than one that traps itself in the perfect crystal, which gains 1.47 eV with its self-interaction avoided. So it may belong or pass to the host, and that charge may not be stable. In our tests on nine oxides of Zn, Cd or main-group metals, DD-RSH-CAM's gap was always wider than the measured one, by 0.7 eV on average. So this gap may be too wide, and levels may lie nearer one edge or both than is given."], "on_the_method": {"known_error": "This sort of defect wasn't checked systematically, but donors' levels deeper than 0.1 eV were 0.4 eV from measured ones on average, and anion vacancies' 0.2 eV."}}, "run_times": {"this_property": ["Our DFT code, r²SCAN DFPT permittivity and Born charges with their ground state (18 atoms, 32 k-points, further k-points of its own for the field's response): 10 s on 16 vCPUs (AMD EPYC).", "Our DFT code, RPA@r²SCAN dielectric matrix at one q-point with its ground state (18 atoms, 4 k-points, 1,264 empty bands, 150 eV screening cutoff): 1.7 min on 16 vCPUs (Intel Xeon).", "Our DFT code, DD-RSH-CAM single point (18 atoms, 16 k-points): 24 s on 16 vCPUs (Intel Xeon).", "Our DFT code, r²SCAN single point (18 atoms, 32 k-points): 11 s on 4 vCPUs (Intel Xeon).", "Our DFT code, HSE06 single point (18 atoms, 16 k-points): 21 s on 16 vCPUs (Intel Xeon).", "Our DFT code, r²SCAN single point with band energies (18 atoms, 75 k-points, bands at 4 k-points): 14 s on 4 vCPUs (Intel Xeon).", "Our DFT code, r²SCAN DFPT Γ-point phonons, permittivity and Born charges with their ground state (18 atoms, 32 k-points, further k-points of its own for the field's response): 17 s on 16 vCPUs (AMD EPYC).", "pydefect, finite-size charge corrections, 23 runs: 2 to 4 s each on 4 vCPUs, summing to 62 s.", "Its runs, timed or not, include those on the perfect crystal, and the semilocal search for the defect's structures."]}}